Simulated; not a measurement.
{"material": "P2₁/m HfTe₃(001) on P2₁/c MoO₂(010)", "family": "joints between two conductors", "design": {"substrate": "MoO2", "film": "HfTe3", "fit": 1}, "method": "One abrupt interface between two stoichiometric slabs in vacuum, at 0 K, with the film strained to the substrate. Indices are on the axes of each space group's standard setting. Each crystal was relaxed beforehand in r²SCAN+rVV10 in VASP. The learned potential PET-MAD ranked its faces and endings, and with D3 chose the arrangement, and but for magnetic metals and some other magnets set the film's thinning and inner displacements and each slab's far face, which DFT holds as they are. r²SCAN+rVV10 in our DFT code (PAW, 480 eV, dipole correction) relaxed up to 6 Å on each side of the interface, and the same atoms of each slab alone, for up to three pairs of endings. The values are those of the pair with the highest work of separation less the cost of its two cuts, which is the potential's less what the bare slabs gain in DFT.", "check_against_measurements": {"summary": "The works were compared with published values for 30 pairs. The 6 pairs of solid elements, whose values rest on estimated surface energies, were 0.27 J/m² off (root mean square), but the 24 of a metal on a carbide, nitride or boride, mostly measured as liquid drops and then raised by 28% (the median by which the solid metals' calculated surface energies exceed their liquids' measured surface tensions), were 1.3 J/m² too high on average, and their differences hardly beat predicting none (1.15 against 1.26 J/m²). The work functions of 41 faces, nearly all of elements, were 0.31 eV off, and 0.11 eV too low on average. Works between other compounds, and the distance, are unchecked. About a fifth of the library was added after this comparison: most of its magnets, ordered alloys and semimetals, every crystal of over 24 atoms, and those with Pr, Nd or a noble gas.", "properties": {"work of separation": {"bar": "missed, with an error in a change of 1.18 J/m², against a bar of 0.45 and 1.44 for predicting no change", "least_change_taken_as_resolved": "1.45 J/m²"}, "contact potential": {"bar": "missed, with an error in a change of 0.41 eV, against a bar of 0.30 and 0.82 for predicting no change", "least_change_taken_as_resolved": "0.45 eV"}}}, "warnings": ["MoO₂ is taken to have no magnetic order, and so has no spin here, whether or not r²SCAN would give it a moment.", "Nothing tests how far the two crystals would react in time, or whether this interface could be grown. Other faces, endings or oxygen contents can give very different values."], "substrate": {"formula": "MoO2", "space_group": "P2_1/c", "lattice_lengths_A": [5.534, 4.865, 5.636], "face": "(010)", "cells_in_the_ending": 1, "outer_planes_before_relaxing": "O₂, Mo₂ at 1.1 Å, O₂ at 2.1 Å, O₂ at 2.5 Å", "on_the_relaxed_bare_face": "each element's outermost atom lies at a depth of 0.0 Å for O and 1.3 Å for Mo", "bare_work_function_eV": 6.12}, "film": {"formula": "HfTe3", "space_group": "P2_1/m", "lattice_lengths_A": [5.902, 3.93, 10.174], "face": "(001)", "cells_in_the_ending": 1, "outer_planes_before_relaxing": "Te₂, Hf at 1.7 Å, Te at 2.8 Å", "on_the_relaxed_bare_face": "each element's outermost atom lies at a depth of 0.0 Å for Te and 1.8 Å for Hf", "note": "The lattice lengths are the unstrained crystal's, and the bare levels the strained film's.", "bare_work_function_eV": 4.68}, "fit": "5 cells of HfTe₃(001) on 4 of MoO₂(010), with [100] along [001], in 107.8 Å² and 200 atoms; the film is strained by −2.6% and −4.6% in the plane and +2.4% along its normal", "values": {"work_of_separation_J_per_m2": 0.33, "shortest_distance_across_A": 3.15, "contact_potential_eV": -1.43}, "standard_errors": {}, "definitions": {"work_of_separation_J_per_m2": "The energy to part the interface into two relaxed slabs, with the film still strained.", "shortest_distance_across_A": "The shortest distance between an atom of the substrate and one of the film.", "contact_potential_eV": "The film's work function less the substrate's, on the bare faces that join."}, "search": ["the learned potential PET-MAD, with D3's dispersion, relaxed 32 placings, and has a work of separation of 0.24 J/m² for this one", "MoO₂ ends, before relaxing and in one cell of its face, in O₂, Mo₂ at 1.1 Å, O₂ at 2.1 Å, O₂ at 2.5 Å", "HfTe₃ ends, before relaxing and in one cell of its face, in Te₂, Hf at 1.7 Å, Te at 2.8 Å"], "other_endings": [], "bonding": "shortest distance across 3.15 Å (Te–O, the film's atom first); contacts within 1.17 times their covalent radii and 0.7 Å of both atoms' shortest: none", "structure": {"cell_A": [[2.835, 4.871, 0.0], [-16.465, 9.742, 0.0], [0.0, 0.0, 46.08]], "symbols": "O O Mo Mo O O O O Mo Mo O O O O Mo Mo O O O O Mo Mo O O O O Mo Mo O O O O Mo Mo O O O O Mo Mo O O O O Mo Mo O O O O Mo Mo O O O O Mo Mo O O O O Mo Mo O O O O Mo Mo O O O O Mo Mo O O O O Mo Mo O O O O Mo Mo O O O O Mo Mo O O O O Mo Mo O O O O Mo Mo O O O O Mo Mo O O O O Mo Mo O O Te Te Hf Te Te Hf Te Te Te Te Hf Te Te Hf Te Te Te Te Hf Te Te Hf Te Te Te Te Hf Te Te Hf Te Te Te Te Hf Te Te Hf Te Te Te Te Hf Te Te Hf Te Te Te Te Hf Te Te Hf Te Te Te Te Hf Te Te Hf Te Te Te Te Hf Te Te Hf Te Te Te Te Hf Te Te Hf Te Te", "substrate_atoms": 120, "positions_from_the_learned_potential_A": [[-8.07, 4.88, 6.77], [-9.09, 7.57, 7.06], [-3.33, 5.97, 8.11], [-10.2, 8.64, 8.21], [-5.0, 6.81, 8.98], [-6.41, 9.11, 9.04], [-7.78, 6.7, 9.44], [-9.03, 9.3, 9.51], [-6.17, 6.25, 10.53], [-7.48, 8.35, 10.59], [-4.6, 5.31, 11.47], [-5.85, 7.91, 11.58], [-7.28, 5.46, 11.89], [-8.72, 7.75, 11.98], [-3.37, 5.91, 12.93], [-10.26, 8.7, 13.01], [-4.91, 6.86, 13.95], [-6.36, 9.15, 14.04], [-7.78, 6.7, 14.35], [-9.03, 9.3, 14.46], [-6.15, 6.26, 15.34], [-7.46, 8.35, 15.4], [-4.59, 5.31, 16.42], [-5.86, 7.89, 16.51], [-7.23, 5.5, 16.9], [-8.65, 7.8, 16.94], [-3.42, 5.97, 17.72], [-10.3, 8.63, 17.82], [-4.49, 7.06, 18.92], [-5.55, 9.72, 19.17], [-10.77, 9.75, 6.77], [-11.79, 12.44, 7.06], [-8.86, 5.97, 8.11], [-12.9, 13.51, 8.21], [-10.53, 6.81, 8.98], [-11.94, 9.11, 9.04], [-10.48, 11.57, 9.44], [-14.57, 9.3, 9.51], [-8.87, 11.13, 10.53], [-13.01, 8.35, 10.59], [-7.3, 10.18, 11.47], [-11.38, 7.91, 11.58], [-9.97, 10.33, 11.89], [-11.42, 12.62, 11.98], [-8.9, 5.91, 12.93], [-12.96, 13.57, 13.01], [-10.44, 6.86, 13.95], [-11.89, 9.15, 14.04], [-10.48, 11.57, 14.35], [-14.57, 9.3, 14.46], [-8.85, 11.13, 15.34], [-12.99, 8.35, 15.4], [-7.29, 10.18, 16.43], [-11.39, 7.89, 16.51], [-9.92, 10.36, 16.9], [-11.34, 12.67, 16.94], [-8.96, 5.97, 17.72], [-13.0, 13.51, 17.82], [-10.03, 7.05, 18.92], [-11.09, 9.73, 19.18], [-16.3, 9.75, 6.77], [-0.85, 2.7, 7.06], [-11.56, 10.84, 8.11], [-1.97, 3.77, 8.21], [-13.23, 11.68, 8.98], [1.83, 4.24, 9.04], [0.45, 1.83, 9.44], [-0.8, 4.43, 9.51], [-14.4, 11.13, 10.53], [0.75, 3.48, 10.59], [-12.83, 10.18, 11.47], [-14.08, 12.78, 11.58], [-15.51, 10.33, 11.89], [-0.49, 2.87, 11.98], [-11.6, 10.78, 12.93], [-2.03, 3.83, 13.01], [-13.14, 11.73, 13.95], [1.87, 4.28, 14.04], [0.45, 1.83, 14.34], [-0.8, 4.43, 14.46], [-14.38, 11.13, 15.35], [0.77, 3.48, 15.4], [-12.83, 10.18, 16.42], [-14.09, 12.77, 16.51], [-15.46, 10.36, 16.88], [-0.41, 2.93, 16.94], [-11.66, 10.83, 17.72], [-2.07, 3.76, 17.82], [-12.78, 11.9, 18.88], [2.72, 4.87, 19.18], [-2.54, 4.88, 6.77], [-3.55, 7.57, 7.06], [-0.63, 1.09, 8.11], [-4.67, 8.64, 8.21], [-2.3, 1.94, 8.98], [-3.71, 4.24, 9.04], [-2.25, 6.7, 9.44], [-6.33, 4.43, 9.51], [-0.64, 6.25, 10.53], [-4.78, 3.48, 10.59], [0.94, 5.31, 11.47], [-3.15, 3.04, 11.58], [-1.74, 5.46, 11.89], [-3.19, 7.75, 11.98], [-0.67, 1.04, 12.93], [-4.73, 8.7, 13.01], [-2.21, 1.99, 13.95], [-3.66, 4.28, 14.04], [-2.25, 6.7, 14.34], [-6.34, 4.43, 14.46], [-0.62, 6.26, 15.34], [-4.76, 3.48, 15.4], [0.94, 5.31, 16.43], [-3.16, 3.03, 16.5], [-1.69, 5.5, 16.89], [-3.11, 7.8, 16.94], [-0.72, 1.1, 17.73], [-4.77, 8.63, 17.82], [-1.83, 2.17, 18.9], [-2.83, 4.86, 19.17], [-11.15, 10.55, 39.31], [-12.56, 8.13, 39.28], [-10.2, 8.38, 37.59], [-8.79, 10.81, 36.39], [-11.85, 9.35, 35.37], [-10.44, 11.79, 34.17], [-10.9, 7.14, 32.47], [-9.49, 9.63, 32.43], [-11.81, 9.36, 29.02], [-10.42, 11.86, 28.98], [-10.88, 7.21, 27.28], [-9.47, 9.64, 26.08], [-12.53, 8.18, 25.05], [-11.11, 10.61, 23.84], [-8.83, 10.69, 21.96], [-10.23, 8.33, 22.29], [-7.85, 8.6, 39.31], [-9.27, 6.19, 39.28], [-6.91, 6.43, 37.59], [-5.5, 8.86, 36.39], [-8.56, 7.4, 35.37], [-7.14, 9.84, 34.17], [-7.61, 5.19, 32.47], [-6.2, 7.68, 32.43], [-8.52, 7.41, 29.02], [-7.13, 9.91, 28.98], [-7.59, 5.26, 27.28], [-6.18, 7.69, 26.09], [-9.24, 6.24, 25.06], [-7.82, 8.67, 23.86], [-5.38, 9.02, 22.36], [-6.76, 6.67, 21.93], [-4.56, 6.65, 39.31], [-5.98, 4.24, 39.28], [-3.62, 4.48, 37.59], [-2.2, 6.91, 36.39], [-5.26, 5.45, 35.37], [-3.85, 7.89, 34.17], [-4.32, 3.25, 32.47], [-2.9, 5.73, 32.43], [-5.23, 5.46, 29.02], [-3.83, 7.96, 28.98], [-4.3, 3.31, 27.28], [-2.88, 5.74, 26.09], [-5.94, 4.29, 25.07], [-4.53, 6.72, 23.87], [-2.26, 6.83, 22.02], [-3.65, 4.44, 22.31], [-1.27, 4.71, 39.31], [-2.68, 2.29, 39.28], [-0.33, 2.53, 37.59], [1.09, 4.96, 36.39], [-1.97, 3.5, 35.37], [-0.56, 5.94, 34.17], [-1.02, 1.3, 32.47], [0.39, 3.78, 32.43], [-1.94, 3.51, 29.02], [-0.54, 6.01, 28.98], [-1.01, 1.36, 27.28], [0.42, 3.79, 26.08], [-2.65, 2.33, 25.06], [-1.24, 4.76, 23.86], [1.14, 5.07, 22.23], [-0.25, 2.66, 22.05], [-14.44, 12.5, 39.31], [-15.85, 10.08, 39.28], [-13.5, 10.32, 37.59], [-12.08, 12.76, 36.39], [-15.14, 11.3, 35.37], [-13.73, 13.73, 34.17], [-14.2, 9.09, 32.47], [-12.78, 11.58, 32.43], [-15.11, 11.31, 29.02], [-13.71, 13.8, 28.98], [-14.18, 9.16, 27.28], [-12.76, 11.59, 26.08], [-15.81, 10.15, 25.06], [-14.4, 12.58, 23.85], [-12.03, 12.85, 22.2], [-13.42, 10.44, 22.06]], "relaxed_positions_A": [[-8.07, 4.88, 6.77], [-9.09, 7.57, 7.06], [-3.33, 5.97, 8.11], [-10.2, 8.64, 8.21], [-5.0, 6.81, 8.98], [-6.41, 9.11, 9.04], [-7.78, 6.7, 9.44], [-9.03, 9.3, 9.51], [-6.17, 6.25, 10.53], [-7.48, 8.35, 10.59], [-4.6, 5.31, 11.47], [-5.85, 7.91, 11.58], [-7.28, 5.46, 11.89], [-8.72, 7.75, 11.98], [-3.37, 5.91, 12.93], [-10.26, 8.7, 13.01], [-4.93, 6.85, 13.93], [-6.38, 9.14, 14.01], [-7.81, 6.69, 14.38], [-9.05, 9.28, 14.49], [-6.16, 6.26, 15.35], [-7.42, 8.35, 15.4], [-4.56, 5.38, 16.39], [-5.76, 7.91, 16.45], [-7.16, 5.54, 17.03], [-8.46, 7.87, 17.08], [-3.41, 6.06, 17.7], [-10.19, 8.56, 17.77], [-4.32, 7.13, 19.04], [-5.7, 9.61, 19.05], [-10.77, 9.75, 6.77], [-11.79, 12.44, 7.06], [-8.86, 5.97, 8.11], [-12.9, 13.51, 8.21], [-10.53, 6.81, 8.98], [-11.94, 9.11, 9.04], [-10.48, 11.57, 9.44], [-14.57, 9.3, 9.51], [-8.87, 11.13, 10.53], [-13.01, 8.35, 10.59], [-7.3, 10.18, 11.47], [-11.38, 7.91, 11.58], [-9.97, 10.33, 11.89], [-11.42, 12.62, 11.98], [-8.9, 5.91, 12.93], [-12.96, 13.57, 13.01], [-10.47, 6.85, 13.93], [-11.91, 9.13, 14.01], [-10.51, 11.56, 14.38], [-14.58, 9.28, 14.49], [-8.86, 11.13, 15.35], [-12.96, 8.35, 15.4], [-7.26, 10.25, 16.39], [-11.29, 7.91, 16.46], [-9.85, 10.4, 17.03], [-11.16, 12.74, 17.08], [-8.94, 6.06, 17.71], [-12.89, 13.44, 17.76], [-9.83, 7.13, 19.05], [-11.23, 9.61, 19.05], [-16.3, 9.75, 6.77], [-0.85, 2.7, 7.06], [-11.56, 10.84, 8.11], [-1.97, 3.77, 8.21], [-13.23, 11.68, 8.98], [1.83, 4.24, 9.04], [0.45, 1.83, 9.44], [-0.8, 4.43, 9.51], [-14.4, 11.13, 10.53], [0.75, 3.48, 10.59], [-12.83, 10.18, 11.47], [-14.08, 12.78, 11.58], [-15.51, 10.33, 11.89], [-0.49, 2.87, 11.98], [-11.6, 10.78, 12.93], [-2.03, 3.83, 13.01], [-13.17, 11.72, 13.93], [1.85, 4.26, 14.01], [0.42, 1.82, 14.38], [-0.82, 4.41, 14.5], [-14.39, 11.13, 15.35], [0.81, 3.48, 15.4], [-12.79, 10.24, 16.39], [-13.99, 12.78, 16.45], [-15.39, 10.41, 17.03], [-0.23, 2.99, 17.09], [-11.64, 10.92, 17.7], [-1.97, 3.69, 17.76], [-12.57, 11.99, 19.02], [2.58, 4.76, 19.06], [-2.54, 4.88, 6.77], [-3.55, 7.57, 7.06], [-0.63, 1.09, 8.11], [-4.67, 8.64, 8.21], [-2.3, 1.94, 8.98], [-3.71, 4.24, 9.04], [-2.25, 6.7, 9.44], [-6.33, 4.43, 9.51], [-0.64, 6.25, 10.53], [-4.78, 3.48, 10.59], [0.94, 5.31, 11.47], [-3.15, 3.04, 11.58], [-1.74, 5.46, 11.89], [-3.19, 7.75, 11.98], [-0.67, 1.04, 12.93], [-4.73, 8.7, 13.01], [-2.24, 1.98, 13.93], [-3.68, 4.26, 14.01], [-2.28, 6.69, 14.38], [-6.35, 4.41, 14.5], [-0.63, 6.26, 15.35], [-4.73, 3.48, 15.4], [0.97, 5.37, 16.39], [-3.06, 3.04, 16.44], [-1.63, 5.54, 17.03], [-2.92, 7.87, 17.08], [-0.71, 1.18, 17.7], [-4.66, 8.56, 17.77], [-1.68, 2.23, 19.02], [-2.99, 4.74, 19.04], [-11.1, 10.56, 39.14], [-12.51, 8.15, 39.1], [-10.16, 8.39, 37.41], [-8.74, 10.82, 36.21], [-11.8, 9.36, 35.19], [-10.39, 11.8, 33.99], [-10.85, 7.15, 32.3], [-9.44, 9.64, 32.25], [-11.76, 9.37, 28.85], [-10.37, 11.87, 28.8], [-10.83, 7.22, 27.11], [-9.41, 9.66, 25.91], [-12.48, 8.19, 24.88], [-11.06, 10.62, 23.68], [-8.78, 10.72, 21.72], [-10.18, 8.37, 22.13], [-7.8, 8.61, 39.14], [-9.22, 6.2, 39.1], [-6.86, 6.44, 37.41], [-5.45, 8.87, 36.21], [-8.51, 7.41, 35.19], [-7.09, 9.85, 33.99], [-7.56, 5.21, 32.3], [-6.15, 7.69, 32.25], [-8.47, 7.42, 28.85], [-7.08, 9.92, 28.8], [-7.54, 5.27, 27.11], [-6.13, 7.7, 25.91], [-9.19, 6.24, 24.88], [-7.77, 8.68, 23.67], [-5.35, 8.98, 22.14], [-6.76, 6.64, 21.72], [-4.51, 6.67, 39.14], [-5.93, 4.25, 39.1], [-3.57, 4.49, 37.41], [-2.16, 6.92, 36.21], [-5.21, 5.46, 35.19], [-3.8, 7.9, 33.99], [-4.27, 3.26, 32.3], [-2.85, 5.75, 32.25], [-5.18, 5.47, 28.85], [-3.78, 7.97, 28.8], [-4.25, 3.32, 27.11], [-2.83, 5.76, 25.92], [-5.89, 4.3, 24.89], [-4.48, 6.73, 23.68], [-2.17, 6.85, 21.78], [-3.58, 4.49, 22.13], [-1.22, 4.72, 39.14], [-2.63, 2.3, 39.1], [-0.28, 2.54, 37.41], [1.14, 4.97, 36.21], [-1.92, 3.52, 35.19], [-0.51, 5.95, 33.99], [-0.97, 1.31, 32.3], [0.44, 3.8, 32.25], [-1.89, 3.52, 28.85], [-0.49, 6.02, 28.8], [-0.96, 1.37, 27.11], [0.46, 3.81, 25.92], [-2.6, 2.35, 24.89], [-1.18, 4.78, 23.69], [1.2, 5.07, 22.06], [-0.19, 2.68, 21.85], [-14.39, 12.51, 39.14], [-15.81, 10.09, 39.1], [-13.45, 10.34, 37.41], [-12.03, 12.77, 36.21], [-15.09, 11.31, 35.19], [-13.68, 13.75, 33.99], [-14.15, 9.1, 32.3], [-12.73, 11.59, 32.25], [-15.06, 11.32, 28.85], [-13.66, 13.82, 28.8], [-14.13, 9.17, 27.11], [-12.71, 11.6, 25.92], [-15.77, 10.16, 24.89], [-14.35, 12.6, 23.69], [-11.97, 12.87, 22.11], [-13.36, 10.49, 21.8]], "largest_force_eV_per_A": 0.035}, "run_times": ["structure search with the learned potential PET-MAD and D3 (200 atoms): 410 s on 16 vCPUs (Intel Xeon).", "r²SCAN+rVV10 relaxation of a slab in our DFT code, 3 runs (80 to 200 atoms): 159 to 3,289 s each on 16 vCPUs (AMD EPYC, Intel Xeon).", "r²SCAN+rVV10 single point of a slab in our DFT code (200 atoms): 221 s on 60 vCPUs (Intel Xeon).", "r²SCAN+rVV10 single point of a slab in our DFT code, 2 runs (80 to 120 atoms): 158 to 224 s each on 16 vCPUs (Intel Xeon)."]}